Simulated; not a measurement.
{"series": "A radical breaks one of a surface atom's bonds (the etchant: X; the surface: Si(100)-(2×1), with one X on each dimer atom; the site: 1; the bond: to *SiX (a dimer bond); the atom's end groups: X; the atom's bonds to the solid: 3; the atom that the radical attacks: the reacting one; the atom's replaced neighbours: 2 Ge)", "what_changes": "the halogen X", "about": "These values are gathered from the members' own records, and the series may have further members that aren't given here. A pair of members is compared in the methods that have both. The methods disagree on it if two put it in opposite orders, each by more than any stated margin, and it's otherwise too close to tell if one is within that margin. Signs are counted likewise. A percentage is null where the mean size is within the margin. Agreement between methods doesn't show that they're right.", "quantities": [{"quantity": "the reaction energy, in eV", "methods_and_checks": ["Plane-wave PAW DFT on slabs in the DFT code, with no zero-point terms. A learned potential proposed the structures, r²SCAN+rVV10 converged them, and any other method is a single point on those. For five abstractions of H from silanes and germane by H or Br atoms in the gas, whose measured activation energies are 0.03 to 0.22 eV, r²SCAN+rVV10 and HSE06-D3(BJ) gave no barrier, and CCSD(T) on r²SCAN+rVV10's paths was 67% too low, so all missed our mark. The highest step of one atom's removal didn't predict the measured activation energies of eight whole etches of Si and SiO₂, and missed our mark. Three of those, all by halogens or their atoms, had a stage for which no path to a stable product was found, and the other five were off by 0.8 eV on average (about 80%). RPBE has no dispersion term, so can put a state that dispersion binds, as it does a large adsorbed molecule, far too high. The methods' agreement is therefore also counted without it."], "members": [{"member": "F", "note": "Its own record lists a doubt. One of its states has partly filled levels, and so no true spin state. It's to the lowest product found. The first search's product gives -3.81 eV in r²SCAN+rVV10.", "r²SCAN+rVV10": -4.08, "HSE06-D3(BJ)": -3.84, "rev-vdW-DF2": -4.13, "RPBE": -3.57}, {"member": "Cl", "note": "Its own record lists a doubt. One of its states has partly filled levels, and so no true spin state.", "r²SCAN+rVV10": -1.6, "HSE06-D3(BJ)": -1.59, "rev-vdW-DF2": -1.55, "RPBE": -0.74}], "agreement": {"margin": 0.03, "all methods but RPBE": {"on_each_member's_sign": {"agree": 2, "disagree": 0}, "on_each_pair's_order": {"agree": 1, "disagree": 0}}, "all methods": {"on_each_member's_sign": {"agree": 2, "disagree": 0}, "on_each_pair's_order": {"agree": 1, "disagree": 0}}, "HSE06-D3(BJ) against r²SCAN+rVV10": {"on_each_member's_sign": {"agree": 2, "disagree": 0}, "on_each_pair's_order": {"agree": 1, "disagree": 0}, "mean_difference": 0.125, "mean_absolute_difference_as_percent_of_the_mean_size": 4.4, "mean_absolute_difference_in_changes_between_members_as_percent_of_their_mean_size": 9.3}, "rev-vdW-DF2 against r²SCAN+rVV10": {"on_each_member's_sign": {"agree": 2, "disagree": 0}, "on_each_pair's_order": {"agree": 1, "disagree": 0}, "mean_difference": 0.0, "mean_absolute_difference_as_percent_of_the_mean_size": 1.8, "mean_absolute_difference_in_changes_between_members_as_percent_of_their_mean_size": 4.0}, "RPBE against r²SCAN+rVV10": {"on_each_member's_sign": {"agree": 2, "disagree": 0}, "on_each_pair's_order": {"agree": 1, "disagree": 0}, "mean_difference": 0.685, "mean_absolute_difference_as_percent_of_the_mean_size": 24.1, "mean_absolute_difference_in_changes_between_members_as_percent_of_their_mean_size": 14.1}}}]}